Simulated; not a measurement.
{"material": "amorphous Zr₆₇W₂₁Si₁₂", "family": "amorphous metals", "design": {"base": "Zr", "second": "W", "second_percent": 21, "third": "Si", "third_percent": 12, "fourth": null, "fourth_percent": 0}, "nominal_atomic_percent": {"Si": 12.0, "W": 21.0, "Zr": 67.0}, "method": "One cell of this glass, which learned potentials quenched from the melt and DFT then relaxed. One cell's values scatter about the glass's. So fast a quench leaves more disorder than a real glass has, and the composition may really crystallise or unmix. VASP then calculated the cells in r²SCAN at one k-point, without spin. A cell counts as relaxed if no force is over 0.15 eV/Å. For the moduli, our DFT code relaxed the atoms of this cell further, to a tolerance of 0.01 eV/Å, in r²SCAN at one k-point, at VASP's volume and with spin treated as in VASP. No atom moved by more than 0.03 Å. Our DFT code then relaxed the atoms again under each of six strains, at ±1%. A cell gives no moduli if an atom then moves by over 0.15 Å. One k-point is coarse for a metal, so a finer mesh could move the moduli either way. The moduli are Voigt's averages, an upper bound. Neighbours are counted within the mean of their solid-angle shells, and their means are over the atoms. The mean bond length averages each kind of bond's median. The formation energy is from the elements' crystals and molecules, whose runs had their own cutoff and k-meshes, with no correction.", "check_against_measurements": {"summary": "Against measurements on amorphous metals, this method's mean error, and its root-mean-square error in a change, were: density 3% high and 9% (31 cases); Young's modulus 9% low and 17% (58 cases, and 2 with no value). Over amorphous materials of all sorts, they were 1% high and 2% for 50 bond lengths, and 1% high and 13% for 53 coordination numbers. No formation energy or thermal conductivity was compared. Magnetisations were compared almost only for alloys rich in Fe, Co and Ni. The spins start parallel, so a dilute alloy can keep a moment here and really be no ferromagnet, as Co₄₅Y₅₅ did, with 0.12 T. Moduli for which DFT relaxed the atoms under strain, as here, weren't compared with measurements. In those that were, a learned potential proposed how the atoms shift, which relaxes them less fully, and so gives stiffer values. So this record's method is probably further below measured moduli, on average, than that comparison shows.", "properties": {"density": {"bar": "missed, with an error in a change of 9%, against a bar of 5.5% and 80% for predicting no change", "least_change_taken_as_resolved": "10%"}, "Young's modulus": {"bar": "unchecked", "least_change_taken_as_resolved": "22%"}}}, "atoms_in_the_cell": {"Si": 12, "W": 21, "Zr": 67}, "density_g_per_cm3": 8.372, "youngs_modulus_gpa": 77.889, "mean_coordination": 12.26, "mean_bond_length_angstrom": 3.091, "formation_energy_ev_per_atom": -0.051, "bulk_modulus_gpa": 118.959, "shear_modulus_gpa": 28.0, "failures": [], "structure_from_the_learned_potential": {"cubic_cell_side_angstrom": 12.706, "positions_angstrom": {"Si": [[10.155, 12.642, 9.986], [4.054, 10.403, 4.628], [8.671, 2.14, 7.15], [11.583, 4.071, 10.028], [11.721, 5.389, 0.259], [6.673, 5.66, 9.718], [8.349, 3.218, 12.216], [4.664, 7.566, 12.512], [1.059, 8.473, 2.472], [2.898, 4.079, 1.048], [7.017, 11.076, 11.133], [6.817, 4.087, 2.58]], "W": [[2.188, 6.329, 9.823], [8.922, 10.51, 9.471], [5.264, 0.196, 11.041], [8.076, 8.45, 5.492], [10.27, 9.408, 7.425], [4.641, 4.442, 8.514], [11.421, 4.071, 4.237], [10.518, 1.837, 3.454], [7.93, 10.651, 6.897], [3.201, 2.607, 3.015], [7.396, 6.333, 3.543], [3.349, 3.098, 6.87], [0.666, 0.968, 12.27], [3.155, 11.218, 6.873], [10.608, 5.785, 8.392], [10.978, 0.055, 1.673], [12.468, 6.378, 10.753], [8.762, 11.836, 2.424], [5.622, 11.956, 6.204], [8.324, 4.564, 7.999], [12.167, 8.161, 0.093]], "Zr": [[10.949, 2.425, 12.614], [2.583, 9.322, 8.443], [1.394, 10.917, 3.845], [1.549, 8.807, 11.107], [0.1, 7.73, 8.152], [10.148, 11.062, 4.71], [2.359, 12.047, 10.295], [7.188, 8.281, 11.141], [5.478, 10.559, 9.024], [8.402, 0.546, 11.906], [3.096, 6.18, 6.878], [1.296, 0.89, 7.565], [3.186, 0.656, 5.156], [0.301, 3.654, 1.994], [6.629, 8.571, 1.513], [9.081, 10.24, 0.113], [11.877, 6.579, 2.696], [6.407, 5.865, 6.611], [9.599, 6.148, 5.592], [8.361, 1.905, 1.947], [11.103, 3.238, 6.894], [9.25, 5.43, 10.813], [8.092, 7.734, 8.263], [1.071, 4.286, 8.455], [7.492, 0.153, 8.776], [11.687, 8.482, 4.959], [4.644, 7.477, 9.605], [12.226, 10.803, 9.284], [3.888, 12.074, 2.435], [1.807, 6.557, 0.5], [1.037, 0.766, 2.368], [6.417, 2.902, 10.243], [4.787, 4.295, 4.57], [5.016, 7.506, 4.296], [5.811, 1.504, 3.54], [5.575, 2.687, 0.601], [9.555, 7.28, 0.401], [11.654, 11.557, 11.982], [4.438, 10.288, 11.961], [4.4, 0.727, 8.319], [12.44, 1.444, 9.853], [10.508, 8.401, 10.309], [1.03, 3.834, 11.704], [12.372, 0.743, 5.03], [6.942, 5.542, 0.103], [2.168, 5.901, 3.518], [8.175, 0.461, 5.119], [10.398, 12.635, 7.361], [6.086, 2.456, 6.692], [9.259, 8.508, 3.049], [5.332, 8.983, 6.693], [2.134, 8.507, 5.352], [3.094, 1.299, 0.15], [11.548, 10.055, 2.179], [6.75, 10.486, 4.023], [9.458, 2.554, 9.631], [6.409, 12.019, 0.967], [12.679, 5.811, 5.931], [9.548, 4.717, 2.075], [3.066, 2.47, 10.024], [1.355, 3.309, 5.12], [1.557, 10.825, 0.729], [4.2, 4.976, 11.455], [4.776, 5.812, 1.896], [0.175, 10.673, 6.555], [3.681, 9.003, 2.116], [8.26, 3.574, 4.818]]}}, "structure_relaxed_by_dft": {"cubic_cell_side_angstrom": 12.693, "positions_angstrom": {"Si": [[10.121, 12.62, 10.119], [4.09, 10.41, 4.538], [8.736, 2.067, 7.162], [11.554, 3.98, 10.008], [11.658, 5.36, 0.194], [6.698, 5.611, 9.712], [8.333, 3.184, 12.257], [4.681, 7.518, 12.472], [1.106, 8.551, 2.49], [2.912, 4.159, 1.005], [6.958, 11.031, 11.127], [6.818, 4.043, 2.621]], "W": [[2.132, 6.371, 9.789], [8.892, 10.464, 9.523], [5.19, 0.197, 10.989], [7.936, 8.361, 5.465], [10.214, 9.352, 7.499], [4.691, 4.41, 8.442], [11.555, 4.558, 4.287], [10.785, 2.407, 3.323], [7.871, 10.608, 6.925], [3.194, 2.615, 2.928], [7.376, 6.305, 3.615], [3.196, 3.247, 6.806], [0.648, 0.883, 12.243], [3.145, 11.192, 6.775], [10.681, 5.781, 8.391], [11.022, 0.271, 1.927], [12.451, 6.317, 10.694], [8.831, 11.698, 2.318], [5.681, 11.976, 6.169], [8.413, 4.521, 7.966], [12.114, 8.533, 0.204]], "Zr": [[10.976, 2.44, 12.558], [2.567, 9.377, 8.491], [1.43, 11.019, 4.031], [1.524, 8.81, 11.066], [0.076, 7.752, 8.171], [9.926, 10.766, 4.878], [2.334, 12.058, 10.228], [7.174, 8.236, 11.103], [5.484, 10.508, 8.97], [8.337, 0.506, 12.005], [3.157, 6.241, 6.87], [1.24, 0.839, 7.391], [3.241, 0.746, 5.12], [0.336, 3.74, 1.93], [6.653, 8.528, 1.532], [9.044, 10.072, 0.068], [11.874, 6.705, 2.569], [6.4, 5.816, 6.539], [9.583, 6.169, 5.656], [8.404, 1.853, 2.026], [11.12, 3.248, 6.785], [9.251, 5.373, 10.831], [8.083, 7.673, 8.293], [1.025, 4.23, 8.448], [7.452, 0.154, 8.791], [11.69, 8.348, 5.028], [4.634, 7.447, 9.569], [12.16, 10.735, 9.464], [3.891, 12.194, 2.423], [1.772, 6.648, 0.431], [1.067, 0.805, 2.383], [6.385, 2.853, 10.273], [4.782, 4.211, 4.555], [4.932, 7.425, 4.322], [5.942, 1.345, 3.644], [5.553, 2.66, 0.675], [9.595, 7.278, 0.324], [11.505, 11.56, 12.225], [4.388, 10.23, 11.86], [4.389, 0.648, 8.213], [12.446, 1.382, 9.799], [10.526, 8.358, 10.351], [1.047, 3.848, 11.609], [11.926, 0.484, 4.896], [6.889, 5.507, 0.034], [2.154, 5.855, 3.534], [8.423, 0.491, 5.017], [10.34, 12.469, 7.487], [6.086, 2.457, 6.713], [9.278, 8.489, 2.987], [5.32, 8.971, 6.61], [2.155, 8.566, 5.314], [3.103, 1.351, 0.02], [11.595, 10.252, 2.406], [6.76, 10.531, 3.999], [9.411, 2.502, 9.673], [6.336, 11.949, 0.961], [0.24, 5.822, 6.054], [9.545, 4.722, 1.982], [3.08, 2.44, 9.856], [1.153, 3.053, 4.94], [1.552, 10.802, 0.702], [4.163, 4.9, 11.375], [4.81, 5.844, 1.903], [0.118, 10.626, 6.68], [3.701, 9.015, 2.079], [8.317, 3.584, 4.843]]}}, "run_times": ["tight r²SCAN relaxation in our DFT code, 6 runs (100 atoms): 36 to 145 s each on 16 vCPUs (AMD EPYC, Intel Xeon).", "r²SCAN relaxations in our DFT code at a strain of each sign, 31 runs (100 atoms): 59 to 227 s each on 16 vCPUs (AMD EPYC, Intel Xeon)."]}